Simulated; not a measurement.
{"formula": "NiMn2Fe3(PO4)6", "space_group": "P1", "property": "electric field gradients and quadrupole couplings", "method": {"name": "r²SCAN+U (U = 2.4 eV on Ni, 1.7 eV on Mn and 2.5 eV on Fe)", "program": "our DFT code", "known_error": "In our tests on 74 crystals, none a known magnet or with a U, 83 quadrupole couplings lay typically 10% from the measured ones, but small ones can be far off, and in four salts with nearly degenerate d orbitals Fe's Mössbauer splittings were mostly 1.6 to 3 times too large."}, "notes": ["The gradients are for atoms at rest. Vzz is the tensor's principal value of largest size. A coupling is the size of eQVzz/h, for the isotope's tabulated quadrupole moment Q (Stone, IAEA, INDC(NDS)-0833, 2021). A site's number counts its element's sites in the structure's order.", "The gradient at Ni is less sure than the known error says. In our repeats of gradients over 0.3 × 10²¹ V/m² that passed our other checks, our DFT code's and VASP's sizes differed by over a quarter at 17 of 48 sites of Ni and 12 of 44 of Ir, against 4% of all others.", "The gradients are those of the magnetic state, whose order, uneven filling of the orbitals or slight distortion can give a site a gradient or an asymmetry that the structure's symmetry forbids. Where it makes a site's atoms differ, the largest is given. An NQR line leaves out the hyperfine field of that order, which would split it.", "The remaining notes are on the crystal's structure and ground state.", "In our tests on oxides, the gap in r²SCAN with a U missed measured ones by 0.5 eV on average, and was about as often too wide as too narrow.", "r²SCAN+U can choose the wrong magnetic order, or give one to a crystal that really has none.", "With a U, an order of the d orbitals can distort a crystal far more than it really does."], "caution": "Some of these results are doubtful; see the notes after them.", "values": {"sites": {"Ni": {"Vzz_1e21_V_per_m2": 3.77, "asymmetry": 0.43, "isotope": "61Ni", "quadrupole_coupling_size_MHz": 14.7, "highest_NQR_line_MHz": 7.6}, "Mn1": {"Vzz_1e21_V_per_m2": 3.48, "asymmetry": 0.8, "Vzz_axis": "at 50° to its shortest bond (to O)", "isotope": "55Mn", "quadrupole_coupling_size_MHz": 27.8, "highest_NQR_line_MHz": 7.59}, "Mn2": {"Vzz_1e21_V_per_m2": 3.16, "asymmetry": 0.86, "Vzz_axis": "at 52° to its shortest bond (to O)", "isotope": "55Mn", "quadrupole_coupling_size_MHz": 25.2, "highest_NQR_line_MHz": 6.83}, "Fe1": {"Vzz_1e21_V_per_m2": 3.97, "asymmetry": 0.38}, "Fe2": {"Vzz_1e21_V_per_m2": -4.54, "asymmetry": 0.81}, "Fe3": {"Vzz_1e21_V_per_m2": 5.03, "asymmetry": 0.89}, "P1": {"Vzz_1e21_V_per_m2": 2.27, "asymmetry": 0.47}, "P2": {"Vzz_1e21_V_per_m2": 2.37, "asymmetry": 0.69}, "P3": {"Vzz_1e21_V_per_m2": 3.02, "asymmetry": 0.85}, "P4": {"Vzz_1e21_V_per_m2": 1.75, "asymmetry": 0.69}, "P5": {"Vzz_1e21_V_per_m2": -2.53, "asymmetry": 0.98}, "P6": {"Vzz_1e21_V_per_m2": 2.1, "asymmetry": 0.99}, "O1": {"Vzz_1e21_V_per_m2": -11.0, "asymmetry": 0.73, "isotope": "17O", "quadrupole_coupling_size_MHz": 6.84, "highest_NQR_line_MHz": 1.89}, "O2": {"Vzz_1e21_V_per_m2": 9.25, "asymmetry": 1.0, "isotope": "17O", "quadrupole_coupling_size_MHz": 5.73, "highest_NQR_line_MHz": 1.52}, "O3": {"Vzz_1e21_V_per_m2": 9.84, "asymmetry": 0.28, "isotope": "17O", "quadrupole_coupling_size_MHz": 6.09, "highest_NQR_line_MHz": 1.8}, "O4": {"Vzz_1e21_V_per_m2": 12.1, "asymmetry": 0.49, "isotope": "17O", "quadrupole_coupling_size_MHz": 7.49, "highest_NQR_line_MHz": 2.16}, "O5": {"Vzz_1e21_V_per_m2": 9.67, "asymmetry": 0.26, "isotope": "17O", "quadrupole_coupling_size_MHz": 5.99, "highest_NQR_line_MHz": 1.77}, "O6": {"Vzz_1e21_V_per_m2": 9.95, "asymmetry": 0.14, "isotope": "17O", "quadrupole_coupling_size_MHz": 6.16, "highest_NQR_line_MHz": 1.84}, "O7": {"Vzz_1e21_V_per_m2": 10.2, "asymmetry": 0.16, "isotope": "17O", "quadrupole_coupling_size_MHz": 6.33, "highest_NQR_line_MHz": 1.89}, "O8": {"Vzz_1e21_V_per_m2": 10.3, "asymmetry": 0.12, "isotope": "17O", "quadrupole_coupling_size_MHz": 6.38, "highest_NQR_line_MHz": 1.91}, "O9": {"Vzz_1e21_V_per_m2": 10.5, "asymmetry": 0.44, "isotope": "17O", "quadrupole_coupling_size_MHz": 6.48, "highest_NQR_line_MHz": 1.88}, "O10": {"Vzz_1e21_V_per_m2": 9.85, "asymmetry": 0.25, "isotope": "17O", "quadrupole_coupling_size_MHz": 6.1, "highest_NQR_line_MHz": 1.81}, "O11": {"Vzz_1e21_V_per_m2": 9.59, "asymmetry": 0.67, "isotope": "17O", "quadrupole_coupling_size_MHz": 5.94, "highest_NQR_line_MHz": 1.66}, "O12": {"Vzz_1e21_V_per_m2": 10.6, "asymmetry": 0.9, "isotope": "17O", "quadrupole_coupling_size_MHz": 6.56, "highest_NQR_line_MHz": 1.77}, "O13": {"Vzz_1e21_V_per_m2": 10.2, "asymmetry": 0.15, "isotope": "17O", "quadrupole_coupling_size_MHz": 6.3, "highest_NQR_line_MHz": 1.88}, "O14": {"Vzz_1e21_V_per_m2": 10.2, "asymmetry": 0.17, "isotope": "17O", "quadrupole_coupling_size_MHz": 6.29, "highest_NQR_line_MHz": 1.88}, "O15": {"Vzz_1e21_V_per_m2": 9.68, "asymmetry": 0.72, "isotope": "17O", "quadrupole_coupling_size_MHz": 5.99, "highest_NQR_line_MHz": 1.66}, "O16": {"Vzz_1e21_V_per_m2": 10.7, "asymmetry": 0.8, "isotope": "17O", "quadrupole_coupling_size_MHz": 6.61, "highest_NQR_line_MHz": 1.81}, "O17": {"Vzz_1e21_V_per_m2": 10.5, "asymmetry": 0.87, "isotope": "17O", "quadrupole_coupling_size_MHz": 6.5, "highest_NQR_line_MHz": 1.76}, "O18": {"Vzz_1e21_V_per_m2": -10.4, "asymmetry": 0.89, "isotope": "17O", "quadrupole_coupling_size_MHz": 6.45, "highest_NQR_line_MHz": 1.74}, "O19": {"Vzz_1e21_V_per_m2": 10.5, "asymmetry": 0.86, "isotope": "17O", "quadrupole_coupling_size_MHz": 6.5, "highest_NQR_line_MHz": 1.76}, "O20": {"Vzz_1e21_V_per_m2": 10.6, "asymmetry": 0.89, "isotope": "17O", "quadrupole_coupling_size_MHz": 6.58, "highest_NQR_line_MHz": 1.77}, "O21": {"Vzz_1e21_V_per_m2": 10.3, "asymmetry": 0.96, "isotope": "17O", "quadrupole_coupling_size_MHz": 6.35, "highest_NQR_line_MHz": 1.69}, "O22": {"Vzz_1e21_V_per_m2": -11.8, "asymmetry": 0.58, "isotope": "17O", "quadrupole_coupling_size_MHz": 7.33, "highest_NQR_line_MHz": 2.08}, "O23": {"Vzz_1e21_V_per_m2": 11.0, "asymmetry": 0.26, "isotope": "17O", "quadrupole_coupling_size_MHz": 6.78, "highest_NQR_line_MHz": 2.01}, "O24": {"Vzz_1e21_V_per_m2": 10.2, "asymmetry": 0.2, "isotope": "17O", "quadrupole_coupling_size_MHz": 6.33, "highest_NQR_line_MHz": 1.88}}}, "structure": {"cell": {"a": 8.217, "b": 8.224, "c": 8.528, "alpha": 93.11, "beta": 117.65, "gamma": 117.28}, "sites": [["Ni", "1a", 0, 0, 0], ["Mn", "1a", 0.7022, 0.6315, 0.3414], ["Mn", "1a", 0.7028, 0.1354, 0.8425], ["Fe", "1a", 0.0016, 0.4916, 0.5011], ["Fe", "1a", 0.4063, 0.7756, 0.1889], ["Fe", "1a", 0.4075, 0.2761, 0.6875], ["P", "1a", 0.1812, 0.3801, 0.8803], ["P", "1a", 0.2194, 0.8893, 0.8077], ["P", "1a", 0.493, 0.1924, 0.3777], ["P", "1a", 0.5017, 0.6819, 0.5951], ["P", "1a", 0.9082, 0.5919, 0.093], ["P", "1a", 0.9186, 0.0723, 0.3084], ["O", "1a", 0.0006, 0.2244, 0.9054], ["O", "1a", 0.0408, 0.7388, 0.6074], ["O", "1a", 0.0614, 0.4513, 0.7365], ["O", "1a", 0.0954, 0.9562, 0.8502], ["O", "1a", 0.1316, 0.0961, 0.4509], ["O", "1a", 0.1335, 0.6305, 0.1673], ["O", "1a", 0.2731, 0.6352, 0.5207], ["O", "1a", 0.2757, 0.2963, 0.8125], ["O", "1a", 0.2858, 0.1762, 0.2329], ["O", "1a", 0.3338, 0.8176, 0.9528], ["O", "1a", 0.3724, 0.5333, 0.0757], ["O", "1a", 0.4078, 0.0513, 0.7932], ["O", "1a", 0.516, 0.0328, 0.316], ["O", "1a", 0.5333, 0.5281, 0.6668], ["O", "1a", 0.5356, 0.1958, 0.5749], ["O", "1a", 0.548, 0.6935, 0.436], ["O", "1a", 0.6654, 0.8854, 0.753], ["O", "1a", 0.6806, 0.4006, 0.4104], ["O", "1a", 0.7342, 0.8687, 0.2813], ["O", "1a", 0.7402, 0.3874, 0.932], ["O", "1a", 0.8578, 0.571, 0.2506], ["O", "1a", 0.877, 0.0704, 0.1109], ["O", "1a", 0.8768, 0.746, 0.0262], ["O", "1a", 0.8997, 0.2364, 0.3677]], "relaxed_in": "r²SCAN+U (U = 2.4 eV on Ni, 1.7 eV on Mn and 2.5 eV on Fe)", "starting_structure": "a calculated one from the Alexandria database"}, "ground_state": {"method": "r²SCAN+U", "program": "our DFT code", "energy_above_hull_meV_per_atom": 80, "magnetic_order": "ferrimagnetic", "kind_of_order_is_decided_in_this_method": false}, "notes_on_the_results": {"notes": ["By Löwdin's projections, Mn1's d orbitals hold 4.93 electrons, and dxy + dx²−y² − (dxz + dyz)/2 − dz² is +0.20, with z along the axis of Vzz; Mn2's d orbitals hold 4.93 electrons, and dxy + dx²−y² − (dxz + dyz)/2 − dz² is +0.19, with z along the axis of Vzz. These counts move charge from anions to cations, so they compare only between sites with like neighbours, and to about 0.03 electron. A positive imbalance makes Vzz more positive, but uneven p orbitals, which aren't counted, often outweigh it.", "Where the asymmetry is near 1, Vzz's sign and axis say little.", "The remaining notes are on the crystal's structure and ground state.", "The crystal's relaxation began in space group R3 with 36 atoms in the primitive cell, and didn't keep that symmetry.", "The electrons with a U may settle in several states, and this is the lowest that a search found in this cell."]}, "run_times": {"this_property": ["Our DFT code, r²SCAN+U single point with electric field gradients (72 atoms, 64 k-points, spin-polarised): 11 min on 16 vCPUs (AMD EPYC).", "Our DFT code, r²SCAN+U single point (72 atoms, 64 k-points, spin-polarised): 29 min on 16 vCPUs (AMD EPYC).", "Together these used 11 vCPU-hours."]}}